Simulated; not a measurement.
{"formula": "Cs2SnSb", "space_group": "Pmc2_1", "property": "Mössbauer parameters", "of": {"nucleus": "119Sn"}, "method": {"name": "r²SCAN+rVV10", "program": "dft", "known_error": "In our tests its isomer shifts missed 27 measured ones by 0.12 mm/s on average, and its splittings were typically a quarter off, and too large for tin(II)."}, "notes": ["The parameters are for atoms at rest. Velocities are for the γ ray of 23.87 keV. The splitting has the sign of eQVzz, for the excited level's tabulated quadrupole moment Q of −132 mb (Stone, IAEA, INDC(NDS)-0833, 2021).", "The isomer shift is against CaSnO₃ or SnO₂, from the density at the nucleus by a straight line that is fitted to the measured shifts of 27 sites. How well it ranks similar crystals hasn't been tested.", "Spin–orbit coupling is left out, which can move the gradients at and beside Sn and Sb. In our tests it moved some heavy elements' by next to nothing, and Bi's in Bi₂Se₃ by over half.", "Where the asymmetry is near 1, the signs and Vzz's axis say little."], "caution": "The crystal's structure or ground state is in some doubt; see the notes after the results.", "values": {"sites": {"Sn": {"isomer_shift_mm_per_s": 2.46, "quadrupole_splitting_mm_per_s": 1.1, "Vzz_1e21_V_per_m2": -12.0, "asymmetry": 0.83, "Vzz_axis": "at 76° to its shortest bond (to Sb)"}}}, "structure": {"cell": {"a": 6.615, "b": 7.294, "c": 14.059}, "sites": [["Cs", "2a", 0, 0.1086, 0], ["Cs", "2a", 0, 0.331, 0.3218], ["Cs", "2b", 0.5, 0.119, 0.1835], ["Cs", "2b", 0.5, 0.329, 0.8517], ["Sn", "4c", 0.2304, 0.3994, 0.589], ["Sb", "2a", 0, 0.1728, 0.7245], ["Sb", "2b", 0.5, 0.1835, 0.4651]], "relaxed_in": "r²SCAN+rVV10", "starting_structure": "a guess, made by putting other elements into another crystal's structure, and relaxing or resizing it with learned potentials"}, "ground_state": {"method": "r²SCAN+rVV10", "program": "dft", "energy_above_hull_meV_per_atom": 0, "magnetic_order": "none"}, "notes_on_the_results": {"notes": ["By Löwdin's projections, Sn's valence shell holds 1.57 s and 2.50 p electrons, of which the p orbital along the axis of Vzz holds 0.96 electrons, and the two across it 0.77 each on average. These counts move charge from anions to cations, so they compare only between sites with like neighbours, and to about 0.03 electron. In our tests an imbalance of under 0.2 electron followed the gradient poorly. In a few test crystals an s electron was worth about +3.6 mm/s of shift, and a p electron −0.4.", "The remaining notes are on the crystal's structure and ground state.", "In r²SCAN+rVV10, a gap as narrow as this crystal's is often half the real one, or less."]}, "run_times": {"this_property": ["r²SCAN+rVV10 single point with electric field gradients (16 atoms, 64 k-points): 14 s on 16 vCPUs (AMD EPYC).", "r²SCAN+rVV10 single point (16 atoms, 64 k-points): 23 s on 16 vCPUs (Intel Xeon).", "Together these used 9.9 vCPU-minutes."]}}